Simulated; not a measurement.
{"formula": "InAl2CrSe6", "space_group": "C2/c", "property": "magnetic ground state among collinear orders", "method": {"name": "r²SCAN", "program": "dft", "known_error": "On insulators without a U in our tests, it told rightly whether a magnet has a net moment or is an antiferromagnet in 124 of 135, missed measured ordered moments by 0.4 μB on average, and gave an order to 9 of 22 that really have none. Its competing phases and elements may have used any of our builds. Put on one zero, their energies agreed within 0.13 meV per atom in nine of ten, but about one magnetic run in fifty ended in another state."}, "notes": ["The moments are spins alone, and a site's is that within a sphere whose radius is about 0.4 of its atom's shortest bond.", "A label such as Se1 counts that element's sites, in the structure's order."], "caution": "Some of these results are doubtful; see the notes after them.", "values": {"magnetic_order": "antiferromagnetic", "kind_of_order_is_decided_in_this_method": true, "net_moment_μB_per_formula_unit": 0.0, "site_moments_μB": {"Cr": [2.96, -2.96], "Se1": [0.06, -0.06], "Se2": [0.03, -0.03]}, "list_of_orders": [{"order": "the ground state's order (spins opposed in none of the Cr–Cr pairs at 3.91 Å and all at 7.47 Å)", "energy_meV_per_magnetic_atom": -0.6}, {"order": "spins opposed in none of the Cr–Cr pairs at 3.91 Å and half at 7.47 Å", "energy_meV_per_magnetic_atom": -0.5}, {"order": "parallel spins", "energy_meV_per_magnetic_atom": 0}, {"order": "spins opposed in half of the Cr–Cr pairs at 3.91 Å and all at 7.47 Å", "energy_meV_per_magnetic_atom": 4.3}, {"order": "spins opposed in all of the Cr–Cr pairs at 3.91 Å and all at 7.47 Å", "energy_meV_per_magnetic_atom": 18.7}]}, "structure": {"cell": {"a": 12.554, "b": 11.523, "c": 6.676, "beta": 101.78}, "sites": [["In", "4e", 0, 0.2321, 0.25], ["Al", "8f", 0.1906, 0.0931, 0.7986], ["Cr", "4e", 0, 0.5888, 0.25], ["Se", "8f", 0.1097, 0.4198, 0.1179], ["Se", "8f", 0.128, 0.2678, 0.6216], ["Se", "8f", 0.1322, 0.0771, 0.1114]], "relaxed_in": "r²SCAN", "starting_structure": "a calculated one from the Alexandria database"}, "ground_state": {"method": "r²SCAN", "program": "dft", "energy_above_hull_meV_per_atom": 78}, "notes_on_the_results": {"notes": ["By their coarse meshes of k-points, the list's energies can be several meV off.", "Spins are parallel out to 6.68 Å, and opposed in all of the Cr–Cr pairs at 7.47 Å and in all at 8.52 Å. The spins form alternating (100) layers, 6.1 Å apart.", "This is the lowest state found from ten collinear starts. The list's distances and energies, per Cr, are from rougher runs with fewer k-points, on the structure relaxed from parallel spins. With the full k-points, and relaxed only where that promised a gain, this state lies 0.6 meV per Cr below parallel spins. Relaxing this order promised next to no gain, so its structure is the one to which the parallel start relaxed. The list leaves out further states, from +4.6 up.", "Without a U, the gap in r²SCAN of a compound with moments on an open d shell can be several times too narrow."]}}